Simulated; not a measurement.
{"formula": "TiIrAu", "space_group": "Cmcm", "property": "electric field gradients and quadrupole couplings", "method": {"name": "r²SCAN", "program": "dft", "known_error": "These runs use's own PAW data, which differ from the ground state's."}, "notes": ["The gradients are for atoms at rest. Vzz is the tensor's principal value of largest size. A coupling is the size of eQVzz/h, for the isotope's tabulated quadrupole moment Q (Stone, IAEA, INDC(NDS)-0833, 2021).", "Spin–orbit coupling is left out, which can move the gradients at and beside Ir and Au. In our tests it moved some heavy elements' by next to nothing, and Bi's in Bi₂Se₃ by over half."], "caution": "Some of these results are doubtful; see the notes after them.", "values": {"sites": {"Ti": {"Vzz_1e21_V_per_m2": 2.18, "asymmetry": 0.33, "isotope": "49Ti", "quadrupole_coupling_size_MHz": 13.0, "highest_NQR_line_MHz": 2.76}, "Ir": {"Vzz_1e21_V_per_m2": -10.9, "asymmetry": 0.52, "isotope": "191Ir", "quadrupole_coupling_size_MHz": 214, "highest_NQR_line_MHz": 112}, "Au": {"Vzz_1e21_V_per_m2": -6.74, "asymmetry": 0.61, "Vzz_axis": "along a (towards a neighbouring Au)", "isotope": "197Au", "quadrupole_coupling_size_MHz": 89.2, "highest_NQR_line_MHz": 47.3}}}, "structure": {"cell": {"a": 2.99, "b": 14.368, "c": 4.412}, "sites": [["Ti", "4c", 0, 0.0907, 0.25], ["Ir", "4c", 0, 0.4395, 0.25], ["Au", "4c", 0, 0.7716, 0.25]], "relaxed_in": "r²SCAN", "starting_structure": "a calculated one from the Alexandria database"}, "ground_state": {"method": "r²SCAN", "program": "dft", "energy_above_hull_meV_per_atom": 77, "magnetic_order": "none"}, "notes_on_the_results": {"notes": ["By Löwdin's projections in the DFT code, Au's d orbitals hold 9.67 electrons, and dxy + dx²−y² − (dxz + dyz)/2 − dz² is −0.04, with z along the axis of Vzz. These counts move charge from anions to cations, so they compare only between sites with like neighbours, and to about 0.03 electron. A positive imbalance makes Vzz more positive, but uneven p orbitals, which aren't counted, often outweigh it.", "The gradient at Au is less sure than the known error says. Those of linear gold(I) were 11 to 38% too small, and those of square-planar gold(III) up to 1.9 mm/s off, most of all where the measured one is near zero.", "The gradient at Ir is less sure than the known error says.", "At Ti and Ir, a coarser mesh of k-points may change the gradient by up to a quarter, or by 0.04 × 10²¹ V/m² where it is small."]}, "run_times": {"this_property": ["r²SCAN single point with electric field gradients (6 atoms, 4,160 k-points): 48 s on 4 vCPUs (Intel Xeon).", "r²SCAN single point with electric field gradients on a coarser k-mesh as a check (6 atoms, 1,980 k-points): 57 s on 4 vCPUs (Intel Xeon).", "r²SCAN single point (6 atoms, 960 k-points): 59 s on 4 vCPUs (Intel Xeon).", "Together these used 11 vCPU-minutes."]}}